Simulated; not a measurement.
{"film": "CoSi2", "face": "CoSi₂(110)", "precursor": "Co(iPr-dad)2", "co_reactants": ["SiH2I2"], "abbreviations": {"iPr-dad": "1,4-diisopropyl-1,4-diazabutadiene, C8H16N2"}, "about": "A calculated cycle of thermal atomic layer deposition (ALD), in growth on one face of the film itself, so it says nothing of nucleation on another material. Its values are calculated, and use a measurement only where they say so. The precursor and the process may never have been tried, and volatility wasn't calculated. * marks an adsorbed species, (g) a gas and (s) a solid. Formulas show which atoms are joined, and no multiple bonds.", "caveat": "In rev-vdW-DF2's tests of this slab with Cl, CO and an adatom, a finer k-mesh than the energies' moved an energy of adsorption by up to 0.03 eV (1.8%), a wider cell (where the site was the same) by 0.02 eV (1.3%), and more held layers by 0.03 eV (1.8%), where the percentages are of those energies' mean size.", "series": ["Thermal ALD on CoSi₂(110) with SiH2I2, in which the metal's precursor changes", "Thermal ALD on CoSi₂(110) from Co(iPr-dad)2, in which the co-reactant changes", "Thermal ALD from Co(iPr-dad)2 and SiH2I2, in which the film or its face changes"], "conditions": "Co(iPr-dad)2 at 10 Pa for 2 s, then SiH2I2 at 100 Pa for 10 s, each followed by 5 s in vacuum.", "method": {"slab": "The slab was cut from the crystal at rev-vdW-DF2's lattice (a = 5.349 Å), and is 7.6 Å thick, with its lowest 60% of atoms held and Co and Si outermost. In rev-vdW-DF2 its surface energy is 16% above that of the lowest face that was tried, (111), at chemical potentials midway between those of the film's equilibria with its two neighbouring solids.", "dft": "Plane-wave PAW DFT in our DFT code. Each adsorbed fragment and each step was calculated alone on a slab about 11 to 14 Å wide. Learned potentials proposed poses and paths, and rev-vdW-DF2 gave the structures and the adsorbates' harmonic vibrations. r²SCAN+rVV10, optB88-vdW and RPBE are single points on those. optB88-vdW is close kin to rev-vdW-DF2, so their agreement shows little. RPBE has no dispersion, and can leave a molecule unbound on those structures, which acts as a false barrier to its landing, so its kinetics means little for bulky precursors.", "network": "The steps were listed by rule: the loss of each ligand, the scissions of small fragments, chosen transfers of H and of ligands, and the ways to volatile products. A step outside that list may be faster. A metal complex or silane that any of our cycles doses is taken only in the pose in which it lands, even where a step makes it on the face. Some have a form that is lower by 0.2 to about 2 eV, so such a step can be far too slow. A larger ligand breaks down only by the one or two routes that a rough search with the learned potential PET-MAD found easiest, and takes H in one order. That choice matters: for one Ru precursor, adding other cycles' carbon fragments cut the growth 7 to 600 times, and the precursor's own deposition thousands of times.", "rates": "Harmonic transition-state theory, on the adsorbates' own modes less a saddle's lowest, with those under 50 cm⁻¹ raised to that, and ideal gases with their full entropy. There's no tunnelling, and equivalent paths count once. Diffusion and a molecule's landing in its adsorbed state are assumed to have no barrier. An atom joins or leaves a solid, with no barrier, as a bare adatom. On a flat face a lone one usually lies well above the solid, so the last ligand may leave more easily at a real step or island. A metal atom can also do so with one of the face's O, as at a kink, and in a further run with one halogen. Either can give etching, which may or may not be real. Where DFT's layers of a compound film's own elements, or of Al or Zn, gather into islands, atoms also pass straight between those and the solids, which can speed etching as well as growth, though a step's values are a lone adatom's. Other atoms first have to leave theirs.", "simulation": "Our own mean-field rate equations, with 15 sites a nm² and nothing fitted to measurements, ran from the clean face for up to 100 cycles. Residues can go on building up for thousands, so even a growth that isn't marked as still changing may later fall, or stop. By-products never return, one with a metal, Si or B but no C or H leaves no faster than its vapour pressure in that functional allows (where it isn't also a reactant, and the calculated solids and 100 Pa of O2 can make it up; RPBE's is often many powers of ten above the others', and can give false etching), and the face keeps its structure. In a cycle, residues stay on top and block the face, and a solid that their chemical potentials favour is only noted. The precursor was also run by itself, on the steps that all its cycles on this face share, and once more with its metal's carbides, nitrides, oxides and phosphides free to grow and one atomic layer of the film within reach. Any carbon of its own can also become graphite, with no barrier, in a third such run, and in no other. In those three its own O, and its N except on a nitride, are crowded as its other fragments are. No other solid has a surface of its own, so the model can miss the growth of an oxide that ends a real window. The cycles ended sooner only where they repeated exactly, or were very slow to integrate. Any others are marked as still changing if their deposit varied by over 5% plus 0.005 atoms a nm² in the last 30, unless they swing. A swing's mean can depend on the time steps. The metal and each calculated compound of the film's two elements can grow, with no barrier to nucleation or to mixing, though a bare metal atom reaches a compound only through its pure solid, and one atomic layer of the earlier film can react in each cycle, or in the whole of a reactant's run by itself. Many windows rest on that depth. Si or B that nothing takes up stays adsorbed, so its dose limits itself by assumption. Bare foreign adatoms that are under 1e-20 a site name no solid, unless the face also holds islands of them, or bare carbon chains.", "crowding": "A fragment's binding weakens as in DFT's layers of it, or of one with the same two or more atoms other than H, and steeply beyond the densest, which a small cell can make too sharp for a large ligand. Any other, and NH3, is raised by the layer's spreading pressure times its van der Waals footprint, and if it's volatile by at most its binding. Any attraction in DFT's layers is left out, unless single atoms gather into islands. A gas with a calculated vapour pressure counts as volatile above 1e-4 Pa, a sharp switch that can itself start or stop the growth. Only this cycle's own layers lend their curves, so another cycle on this face may crowd the same fragment differently. A molecule that may lie on top of the layer takes almost no room, so one that evaporates slowly can pile up past a layer. A metal complex's saddle is raised as its reactants are, and any other by the mean of its two sides. There are no hydrogen bonds between unlike species, so NH3 and H2O are hindered too much. In 5678 of our rev-vdW-DF2 calculations of a fragment or a saddle in a layer of another, made after this rule was chosen, the mean rise was 0.52 eV, and 0.80 eV by this rule, whose mean error was 0.50 eV (77% of the rises' mean size). 40% of those layers were of O, CO, Cl or F, and 75% on pure metals. A full layer can jam, since a step's products need their whole size in it, which can give a false lack of growth. Growth can be very sensitive to those sizes: making one residue 7% smaller cut one cycle's a hundredfold, and giving fragments that differ only in H their own sizes, in place of one, moved some onsets by over 200 K, in several functionals alike. The model also assumes that H crowds only H, that bare metal atoms crowd only each other, that a co-reactant's own O, N, halogen, Si, B, Al or Zn species crowd only each other (but for O beside a halide or oxide precursor), and that all the rest crowd each other. In DFT's layers those groups do crowd each other. The assumption stands in for a real layer's defects and for reactions on top of it, so the groups' amounts can add up to more than a real face holds. One further run has a single group. Where a layer was calculated in two cells, and its lone fragment binds more strongly in the wider one than in the narrower, that gain is left out, as is any smaller repulsion."}, "checks_against_measurements": ["This model missed our pass mark against published processes (70% of each outcome right, and temperatures within 50 K, better than guessing their median and 75% in order). So did an earlier version, whose cases guided its changes. It ran at its own doses, on flat faces, and is fitted to no case, but wasn't built blind to any. Growth counted, self-limited or not, at any temperature that the paper tried, unless one foreign solid stayed favoured. The figures are rev-vdW-DF2's. Its new cases are too few for a pass. Of 6 processes that grew the metal, it grew it in 3, but all of those are just old cases with one more dose. In 6 that grew an oxide or a nitride, it grew no metal, but nothing else either. For 7 precursors, its temperatures of decomposition were a mean 219 K from the published ones (42% of the absolute temperature; +162 K with its sign), or 120 K (23%; +40 K) if their carbon can become graphite, against 85 K for guessing their median. Many of the published ones are only upper bounds, and one is disputed. On the old cases, which are no test of the changes, it grew the metal in 19 of the 24 that did (RPBE in 4, and rev-vdW-DF2 in 2 if every adsorbate crowds every other), and wrongly in 3 of the 11 that didn't. It was off by 78 K (16%; +58 K) in 18 lowest reported temperatures of growth, against 47 K for guessing, and by 267 K (50%; +255 K) in 8 of decomposition, or 126 K (24%; +37 K) with graphite, against 86 K. Temperatures outside 50 to 650 °C count as those ends, and without graphite 9 of the 15 precursors didn't decompose below 650 °C. Most of the processes that grew the metal burn the ligands of Ru, Rh or Ir, and none confirms the model's growth from a chloride, or of a silicide or an aluminide.", "The model also missed our pass mark on published processes for Co, Cu, Ni, Pt, W and four nitrides, with no silicide or aluminide among them. They were listed beforehand, but the model was then changed after runs on closely related cycles, and a few weren't calculated. In rev-vdW-DF2 it grew the metal in 13 of 15 that did (7 if every adsorbate crowds every other, and 4 in RPBE), though two of those were only a Cu precursor's own decomposition. The count stayed at 13 until more of nitrogen's steps were added, which made it 14, but that came after these results had been seen, so the gain is no test. It grew the metal in just 2 of 12 more that had been set aside as poorer tests. It grew a conducting nitride in 2 of 10 that did, and only from 450 °C. Of 28 that gave an oxide, another nitride or nothing, it wrongly grew the conductor in 11 (4 with that crowding), and nothing in 14. With O₂ or O₃ as the only co-reactant, all 12 processes of Co, Cu, Ni and W really gave oxides, but it gave the metal in 7. It was off by a mean 122 K (23% of the absolute temperature; +89 K with its sign) in 11 lowest reported temperatures of growth, most of all on the nitrides, against 79 K for guessing their median. In 11 temperatures of decomposition, many only bounds and none on Cu or Ni, it was off by 264 K (51%; +264 K), or 135 K (26%; +84 K) with graphite, against 66 K. Those figures count as 650 °C the 2 that didn't grow below that, and the 7 that didn't decompose (1 with graphite).", "Against the tabulated enthalpies of 26 whole reactions of 12 precursors (halides, carbonyls and RuO₄), for each molecule of precursor, the mean absolute error was 1.57 eV (47% of the mean size) in rev-vdW-DF2, 1.59 (47%) in r²SCAN+rVV10, 1.94 (57%) in optB88-vdW and 1.76 (52%) in RPBE. Every one was too far uphill in every method, so the methods' spread doesn't show this error. VASP repeated three of them in all but RPBE, and was a further 0.05 to 0.36 eV uphill (2% to 13% of the error). In rev-vdW-DF2, 93 differences between them of over 0.3 eV (5.1 on average) were 15% off, and 95% had the right sign. So rev-vdW-DF2 missed our pass mark (0.5 eV and 15%). For 3 that burn two precursors' ligands, the mean absolute error was 5.53 eV (8.9% of the mean size) in rev-vdW-DF2, 4.46 (7.1%) in r²SCAN+rVV10, 5.67 (9.1%) in optB88-vdW and 4.88 (7.8%) in RPBE. So rev-vdW-DF2 missed our pass mark (the same).", "Against 15 barriers of small molecules on Ru, Rh, Ir and NiAl, derived from measurements (three are those of functionals that match molecular beams, one of them RPBE), the mean absolute error was 0.41 eV (46% of the mean size) in rev-vdW-DF2, 0.50 (55%) in r²SCAN+rVV10, 0.35 (39%) in optB88-vdW and 0.16 (18%) in RPBE. On average rev-vdW-DF2 put the 7 from the gas 0.56 eV (77%) too low, the 5 splittings on the surface 0.29 eV (31%) too low and the 3 recombinations 0.28 eV (22%) too high. In rev-vdW-DF2, 29 differences between them of over 0.2 eV (0.87 on average) were 58% off, and 86% had the right sign. So rev-vdW-DF2 missed our pass mark (0.2 eV and 25%, with differences under 50% off and 85% right in sign). RPBE met it. Trends between faces are barely tested. No measured case had a halogen, a precursor or a large ligand, or was on Mo or a silicide.", "Against 9 binding energies of H, O and small molecules on Ru, Rh and Ir, derived from measurements, the mean absolute error was 0.33 eV (29% of the mean size) in rev-vdW-DF2, 0.49 (43%) in r²SCAN+rVV10, 0.33 (29%) in optB88-vdW and 0.29 (25%) in RPBE. In rev-vdW-DF2, all of them were too strong. RPBE's error is mostly that of NH₃ and two alkanes, which it binds too weakly or not at all. In rev-vdW-DF2, 7 differences between them of over 0.2 eV (0.61 on average) were 25% off, and 100% had the right sign. So rev-vdW-DF2 missed our pass mark (0.2 eV and 25%, with differences under 50% off and 85% right in sign). Trends between faces are barely tested. No measured case had a halogen, a precursor or a large ligand, or was on Mo or a compound."], "this_network": {"fragments": 95, "steps": {"with a saddle": 123, "with no saddle on their lowest proposed path": 4, "with an estimated top": 1, "dropped, since a fragment of theirs falls apart by itself": 2}, "layers": 17}, "how_steps_are_given": "Each functional's list is the reaction energy and the barrier (electronic, in eV), and log10 of the rate constant per second at 200, 300 and 400 °C. All are for the bare face, and count from reactants that lie apart, so crowding changes them. A rate is the constant times each reactant's coverage, and a landing's is for one site at its dose's pressure. The bonds and the prefactor are rev-vdW-DF2's, and the prefactor goes with the electronic barrier at 300 °C. The lists of fastest steps rank only scissions, chosen transfers and desorption, and not additions or most other reverse steps, which may be faster.", "cycle": {"simulation": "rev-vdW-DF2's at 400 °C", "outcome": "no growth of CoSi2, with solid C favoured", "route": "A closed route for one unit of film, which doesn't run at any useful rate. It's pieced together from the commonest steps in any of that simulation's cycles, with a preference for taking up a co-reactant and for ordinary by-products.", "net": {"reaction": "Co(iPr-dad)2(g) + 8 SiH2I2(g) → CoSi2(s) + 2 CH3CCH(g) + 3 C2H4(g) + 6 SiI2(g) + 4 HCN(g) + 10 H2(g) + 4 HI(g)", "electronic energy, and free energy at 200, 300 and 400 °C with each gas at 1 bar, in eV": {"rev-vdW-DF2": [21.91, 5.83, 2.94, 0.04], "r²SCAN+rVV10": [25.66, 9.58, 6.69, 3.79], "optB88-vdW": [21.96, 5.87, 2.99, 0.09], "RPBE": [18.77, 2.69, -0.2, -3.1]}, "agreement": "The functionals disagree on the sign at 300 °C, where they differ by up to 6.89 eV, or 215% of its mean size.", "by_other_methods": {"about": "Enthalpy at 298 K, partly from measurement. The gases and the solid's free atoms are in each method, in Gaussians, with rev-vdW-DF2's vibrations. The atoms condense by their elements' measured enthalpies of sublimation (CRC Handbook, 2000), and a compound forms from its elements in rev-vdW-DF2. It has no spin–orbit coupling, whose lowering of a heavy atom would put deposition further downhill. No rate or simulation uses it. Against the tabulated enthalpies of 12 reductions of gaseous halides and oxides by H₂, the mean absolute error was 0.46 eV (20% of the mean size) in ωB97M-V, 0.55 (23%) in ωB97M(2) and 0.35 (15%) in CCSD(T). So ωB97M-V missed our pass mark (0.5 eV and 15%). On the 26 reactions by which the slabs' methods were checked, the mean absolute error was 0.72 eV (21% of the mean size) in ωB97M-V, 0.85 (25%) in ωB97M(2) and 0.32 (9.4%) in CCSD(T). On the 3 that burn ligands, the mean absolute error was 1.68 eV (2.7% of the mean size) in ωB97M-V, 1.68 (2.7%) in ωB97M(2) and 0.32 (2.1%) in CCSD(T) (on the 1 that gave a value). No scored case had Rh or Ir. The double hybrid ωB97M(2) can break down on Ni and Co complexes: it gives 4.0 eV for Ni(CO)4 → Ni + 4 CO, over twice CCSD(T)'s 1.9. No scored case had Co.", "enthalpy_at_25_°C_eV": {"ωB97M-V": 20.81, "ωB97M(2)": 21.02}}}, "doses": [{"dose": "Co(iPr-dad)2", "sum": "Co(iPr-dad)2(g) + 2 Si* → CoSi2(s) + 2 CH3CCH(g) + 2 CHC(C)N* + 2 HCN(g) + 10 H2(g) + C2*", "steps": [{"step": "Co(iPr-dad)2(g) → Co(iPr-dad)2*", "rev-vdW-DF2": [-1.9, 0.0, 3.6, 3.6, 3.6], "r²SCAN+rVV10": [-2.29, 0.0, 3.6, 3.6, 3.6], "optB88-vdW": [-2.06, 0.0, 3.6, 3.6, 3.6], "RPBE": [1.47, 1.47, -23.5, -20.6, -18.5]}, {"step": "Co(iPr-dad)2* → Co(CH3CH(CH3)NCHCNCH(CH3)CH3)(iPr-dad)* + H*", "rev-vdW-DF2": [-1.77, 0.91, 7.1, 8.5, 9.5], "r²SCAN+rVV10": [-1.58, 1.43, 1.6, 4.0, 5.6], "optB88-vdW": [-1.58, 0.98, 6.4, 7.9, 9.0], "RPBE": [-1.65, 0.14, 13.0, 13.1, 13.1], "bonds_at_the_saddle": "C–H 1.54 Å", "log10_prefactor": 16.6}, {"step": "Co(CH3CH(CH3)NCHCNCH(CH3)CH3)(iPr-dad)* → Co(iPr-dad)* + CH3CH(CH3)NCHCNCH(CH3)CH3*", "rev-vdW-DF2": [-2.17, 0.87, 4.5, 5.9, 6.9], "r²SCAN+rVV10": [-2.4, 0.62, 7.2, 8.1, 8.8], "optB88-vdW": [-2.01, 1.01, 3.0, 4.7, 5.9], "RPBE": [-2.37, 1.21, 0.9, 2.9, 4.3], "bonds_at_the_saddle": "Co–N 2.30 Å", "log10_prefactor": 13.6}, {"step": "Co(iPr-dad)* → Co* + iPr-dad*", "note": "Its lowest proposed path had no saddle. Any further barrier is the height of a pose on that path over the lowest one.", "rev-vdW-DF2": [-0.3, 0.5, 8.2, 9.2, 9.9], "r²SCAN+rVV10": [-0.36, 0.62, 6.9, 8.2, 9.0], "optB88-vdW": [-0.29, 0.47, 8.5, 9.4, 10.1], "RPBE": [-0.17, 0.26, 10.8, 11.3, 11.7], "log10_prefactor": 13.6}, {"step": "iPr-dad* → CH3CH(CH3)NCHCNCH(CH3)CH3* + H*", "rev-vdW-DF2": [-0.14, 0.48, 10.1, 10.8, 11.2], "r²SCAN+rVV10": [-0.25, 0.6, 8.9, 9.7, 10.3], "optB88-vdW": [-0.13, 0.55, 9.4, 10.1, 10.7], "RPBE": [-0.34, 0.58, 9.1, 9.9, 10.5], "bonds_at_the_saddle": "C–H 1.71 Å", "log10_prefactor": 15.0}, {"step": "CH3CH(CH3)NCHCNCH(CH3)CH3* → CH3CH(CH3)NCHCNC(CH3)CH3* + H*", "times": "2", "rev-vdW-DF2": [0.36, 1.05, 3.2, 4.8, 6.0], "r²SCAN+rVV10": [0.28, 1.07, 2.9, 4.6, 5.8], "optB88-vdW": [0.42, 1.14, 2.2, 4.0, 5.3], "RPBE": [0.67, 1.29, 0.6, 2.7, 4.2], "bonds_at_the_saddle": "C–H 1.75 Å", "log10_prefactor": 14.0}, {"step": "CH3CH(CH3)NCHCNC(CH3)CH3* → CH3CH(CH2)NCHCNC(CH3)CH3* + H*", "times": "2", "rev-vdW-DF2": [0.2, 0.9, 3.9, 5.3, 6.4], "r²SCAN+rVV10": [0.03, 0.83, 4.6, 6.0, 6.9], "optB88-vdW": [0.23, 1.02, 2.6, 4.3, 5.4], "RPBE": [0.1, 1.06, 2.1, 3.9, 5.1], "bonds_at_the_saddle": "C–H 1.53 Å", "log10_prefactor": 13.3}, {"step": "CH3CH(CH2)NCHCNC(CH3)CH3* → CH3CH(CH)NCHCNC(CH3)CH3* + H*", "times": "2", "rev-vdW-DF2": [0.11, 0.52, 9.0, 9.7, 10.3], "r²SCAN+rVV10": [-0.01, 0.49, 9.4, 10.1, 10.6], "optB88-vdW": [0.17, 0.59, 8.3, 9.1, 9.8], "RPBE": [0.17, 0.52, 9.0, 9.7, 10.3], "bonds_at_the_saddle": "C–H 1.65 Å", "log10_prefactor": 14.3}, {"step": "CH3CH(CH)NCHCNC(CH3)CH3* → CH3C(CH3)NCCHN* + CH3CHCH*", "times": "2", "rev-vdW-DF2": [-0.4, 0.73, 6.2, 7.5, 8.4], "r²SCAN+rVV10": [-0.42, 0.75, 6.0, 7.3, 8.3], "optB88-vdW": [-0.39, 0.73, 6.2, 7.5, 8.4], "RPBE": [-0.58, 0.71, 6.5, 7.7, 8.6], "bonds_at_the_saddle": "C–N 2.01 Å", "log10_prefactor": 13.9}, {"step": "CH3C(CH3)NCCHN* → CH3C(CH2)NCCHN* + H*", "times": "2", "rev-vdW-DF2": [0.33, 1.02, 2.3, 4.0, 5.2], "r²SCAN+rVV10": [0.14, 1.03, 2.3, 3.9, 5.1], "optB88-vdW": [0.42, 1.04, 2.2, 3.9, 5.1], "RPBE": [0.58, 1.33, -0.9, 1.3, 2.9], "bonds_at_the_saddle": "C–H 1.63 Å", "log10_prefactor": 13.0}, {"step": "CH3C(CH2)NCCHN* → CH3C(CH)NCCHN* + H*", "times": "2", "rev-vdW-DF2": [-0.07, 0.33, 10.7, 11.2, 11.5], "r²SCAN+rVV10": [-0.11, 0.33, 10.7, 11.2, 11.5], "optB88-vdW": [-0.07, 0.36, 10.4, 10.9, 11.3], "RPBE": [-0.04, 0.36, 10.4, 10.9, 11.3], "bonds_at_the_saddle": "C–H 1.70 Å", "log10_prefactor": 14.1}, {"step": "CH3C(CH)NCCHN* → CH2C(CH)NCCHN* + H*", "times": "2", "rev-vdW-DF2": [0.41, 0.89, 3.9, 5.3, 6.3], "r²SCAN+rVV10": [0.19, 0.8, 4.9, 6.1, 7.0], "optB88-vdW": [0.47, 1.01, 2.7, 4.3, 5.4], "RPBE": [0.87, 1.25, 0.1, 2.2, 3.6], "bonds_at_the_saddle": "C–H 1.55 Å", "log10_prefactor": 13.2}, {"step": "CH2C(CH)NCCHN* → CH2C(C)NCCHN* + H*", "times": "2", "rev-vdW-DF2": [0.96, 1.51, -0.7, 1.9, 3.7], "r²SCAN+rVV10": [0.94, 1.58, -1.5, 1.2, 3.1], "optB88-vdW": [1.01, 1.55, -1.2, 1.5, 3.3], "RPBE": [1.13, 1.72, -2.9, 0.0, 2.1], "bonds_at_the_saddle": "C–H 1.76 Å", "log10_prefactor": 15.1}, {"step": "CH2C(C)NCCHN* → CHC(C)NCCHN* + H*", "times": "2", "rev-vdW-DF2": [0.22, 0.56, 8.1, 9.0, 9.6], "r²SCAN+rVV10": [0.18, 0.62, 7.5, 8.5, 9.2], "optB88-vdW": [0.23, 0.6, 7.7, 8.6, 9.3], "RPBE": [0.25, 0.61, 7.6, 8.6, 9.3], "bonds_at_the_saddle": "C–H 1.79 Å", "log10_prefactor": 13.9}, {"step": "CHC(C)NCCHN* → CHC(C)N* + CCHN*", "times": "2", "rev-vdW-DF2": [-1.05, 0.82, 5.1, 6.5, 7.5], "r²SCAN+rVV10": [-1.14, 0.89, 4.3, 5.8, 6.9], "optB88-vdW": [-1.17, 0.82, 5.0, 6.5, 7.5], "RPBE": [-1.08, 0.79, 5.4, 6.8, 7.8], "bonds_at_the_saddle": "N–C 1.81 Å", "log10_prefactor": 13.7}, {"step": "CH3CHCH* → CH3CCH* + H*", "times": "2", "rev-vdW-DF2": [0.15, 0.77, 5.6, 6.8, 7.7], "r²SCAN+rVV10": [-0.06, 0.69, 6.5, 7.5, 8.3], "optB88-vdW": [0.21, 0.85, 4.8, 6.1, 7.1], "RPBE": [0.28, 0.86, 4.7, 6.0, 7.0], "bonds_at_the_saddle": "C–H 1.42 Å", "log10_prefactor": 13.6}, {"step": "CH3CCH* → CH3CCH(g)", "times": "2", "rev-vdW-DF2": [2.52, 2.52, -8.2, -3.6, -0.5], "r²SCAN+rVV10": [2.87, 2.87, -11.9, -6.7, -3.1], "optB88-vdW": [2.44, 2.44, -7.3, -2.9, 0.1], "RPBE": [1.69, 1.69, 0.7, 3.6, 5.7], "log10_prefactor": 18.5}, {"step": "CCHN* → CHC* + N*", "times": "2", "rev-vdW-DF2": [0.66, 1.08, 2.2, 4.1, 5.5], "r²SCAN+rVV10": [0.46, 0.95, 3.6, 5.3, 6.5], "optB88-vdW": [0.61, 1.05, 2.4, 4.3, 5.7], "RPBE": [0.68, 1.17, 1.2, 3.3, 4.8], "bonds_at_the_saddle": "C–N 2.14 Å", "log10_prefactor": 13.6}, {"step": "CHC* → C2* + H*", "times": "2", "rev-vdW-DF2": [0.43, 1.29, 0.8, 3.1, 4.6], "r²SCAN+rVV10": [0.31, 1.4, -0.4, 2.0, 3.7], "optB88-vdW": [0.41, 1.31, 0.6, 2.9, 4.5], "RPBE": [0.49, 1.3, 0.7, 2.9, 4.5], "bonds_at_the_saddle": "C–H 1.61 Å", "log10_prefactor": 14.4}, {"step": "C2* → 2 C*", "rev-vdW-DF2": [0.64, 1.59, -3.5, -0.6, 1.4], "r²SCAN+rVV10": [0.49, 1.84, -6.2, -2.8, -0.5], "optB88-vdW": [0.66, 1.55, -3.1, -0.3, 1.7], "RPBE": [0.55, 1.69, -4.5, -1.5, 0.7], "bonds_at_the_saddle": "C–C 2.17 Å", "log10_prefactor": 13.3}, {"step": "C* + N* → CN*", "times": "2", "rev-vdW-DF2": [-0.33, 1.0, 2.4, 4.3, 5.5], "r²SCAN+rVV10": [-0.25, 1.32, -1.0, 1.5, 3.2], "optB88-vdW": [-0.24, 1.02, 2.3, 4.1, 5.4], "RPBE": [-0.41, 1.07, 1.7, 3.7, 5.0], "bonds_at_the_saddle": "C–N 2.11 Å", "log10_prefactor": 13.1}, {"step": "CN* + H* → HCN*", "times": "2", "rev-vdW-DF2": [-0.37, 0.52, 7.4, 8.3, 9.0], "r²SCAN+rVV10": [-0.22, 0.87, 3.7, 5.3, 6.4], "optB88-vdW": [-0.38, 0.52, 7.4, 8.3, 9.0], "RPBE": [-0.41, 0.55, 7.1, 8.1, 8.8], "bonds_at_the_saddle": "C–H 1.75 Å", "log10_prefactor": 12.9}, {"step": "HCN* → HCN(g)", "times": "2", "rev-vdW-DF2": [1.46, 1.46, 2.2, 4.8, 6.6], "r²SCAN+rVV10": [1.75, 1.75, -0.9, 2.2, 4.4], "optB88-vdW": [1.39, 1.39, 3.0, 5.4, 7.1], "RPBE": [0.78, 0.78, 9.4, 10.7, 11.7], "log10_prefactor": 17.6}, {"step": "2 H* → H2*", "times": "10", "rev-vdW-DF2": [0.13, 0.34, 10.7, 11.4, 11.8], "r²SCAN+rVV10": [0.29, 0.49, 9.2, 10.1, 10.7], "optB88-vdW": [0.09, 0.34, 10.7, 11.4, 11.8], "RPBE": [0.07, 0.31, 11.1, 11.7, 12.1], "bonds_at_the_saddle": "H–H 1.38 Å", "log10_prefactor": 14.4}, {"step": "H2* → H2(g)", "times": "10", "rev-vdW-DF2": [0.39, 0.39, 11.3, 11.8, 12.2], "r²SCAN+rVV10": [0.52, 0.52, 9.9, 10.7, 11.2], "optB88-vdW": [0.36, 0.36, 11.6, 12.1, 12.4], "RPBE": [0.22, 0.22, 13.0, 13.1, 13.1], "log10_prefactor": 15.3}, {"step": "Co* → Co(s)", "reaction_energy_eV": {"rev-vdW-DF2": 1.18, "r²SCAN+rVV10": 1.08, "optB88-vdW": 1.07, "RPBE": 1.26}}, {"step": "1/2 Co(s) + Si* → 1/2 CoSi2(s)", "times": "2", "reaction_energy_eV": {"rev-vdW-DF2": -0.68, "r²SCAN+rVV10": -0.55, "optB88-vdW": -0.61, "RPBE": -0.56}}]}, {"dose": "SiH2I2", "sum": "2 CHC(C)N* + 8 SiH2I2(g) + C2* → 3 C2H4(g) + 6 SiI2(g) + 2 HCN(g) + 4 HI(g) + 2 Si*", "steps": [{"step": "CHC(C)N* → CHCC* + N*", "times": "2", "rev-vdW-DF2": [0.85, 1.34, -0.4, 2.1, 3.8], "r²SCAN+rVV10": [0.73, 1.36, -0.6, 1.9, 3.7], "optB88-vdW": [0.8, 1.29, 0.2, 2.6, 4.2], "RPBE": [0.81, 1.36, -0.5, 2.0, 3.7], "bonds_at_the_saddle": "C–N 2.15 Å", "log10_prefactor": 13.9}, {"step": "SiH2I2(g) → SiH2I2*", "times": "8", "rev-vdW-DF2": [-0.98, 0.0, 4.7, 4.6, 4.6], "r²SCAN+rVV10": [-1.06, 0.0, 4.7, 4.6, 4.6], "optB88-vdW": [-1.03, 0.0, 4.7, 4.6, 4.6], "RPBE": [0.03, 0.03, -0.3, 0.0, 0.3]}, {"step": "SiH2I2* → SiHI2* + H*, with no saddle by assumption", "times": "8", "note": "Many starts of SiH2I2* fell apart as they relaxed on the learned potential PET-MAD, so the simulation lets it split and rejoin with no saddle, beside any path that has one. DFT didn't test that.", "reaction_energy_eV": {"rev-vdW-DF2": -0.91, "r²SCAN+rVV10": -1.12, "optB88-vdW": -0.78, "RPBE": -0.73}}, {"step": "SiHI2* → SiI2* + H*", "times": "8", "rev-vdW-DF2": [-0.06, 0.25, 10.9, 11.3, 11.6], "r²SCAN+rVV10": [-0.04, 0.28, 10.6, 11.1, 11.4], "optB88-vdW": [0.01, 0.27, 10.7, 11.1, 11.4], "RPBE": [-0.06, 0.07, 12.7, 12.8, 12.9], "bonds_at_the_saddle": "Si–H 2.14 Å", "log10_prefactor": 13.5}, {"step": "CHCC* → C2* + CH*", "times": "2", "rev-vdW-DF2": [0.5, 1.64, -4.0, -1.0, 1.1], "r²SCAN+rVV10": [0.31, 1.75, -5.1, -2.0, 0.3], "optB88-vdW": [0.46, 1.6, -3.5, -0.6, 1.4], "RPBE": [0.43, 1.61, -3.6, -0.7, 1.3], "bonds_at_the_saddle": "C–C 2.26 Å", "log10_prefactor": 13.4}, {"step": "SiI2* → SiI* + I*", "times": "2", "rev-vdW-DF2": [-0.55, 0.27, 9.5, 10.0, 10.3], "r²SCAN+rVV10": [-0.93, 0.16, 10.7, 11.0, 11.2], "optB88-vdW": [-0.44, 0.24, 9.8, 10.3, 10.6], "RPBE": [-0.71, 0.2, 10.2, 10.6, 10.9], "bonds_at_the_saddle": "I–Si 3.32 Å", "log10_prefactor": 12.4}, {"step": "SiI2* → SiI2(g)", "times": "6", "rev-vdW-DF2": [2.68, 2.68, -10.4, -5.7, -2.4], "r²SCAN+rVV10": [2.99, 2.99, -13.8, -8.5, -4.7], "optB88-vdW": [2.58, 2.58, -9.4, -4.8, -1.6], "RPBE": [1.67, 1.67, 0.3, 3.2, 5.2], "log10_prefactor": 17.8}, {"step": "SiI* → Si* + I*", "times": "2", "rev-vdW-DF2": [0.08, 0.39, 8.5, 9.3, 9.8], "r²SCAN+rVV10": [0.06, 0.54, 7.0, 8.0, 8.7], "optB88-vdW": [0.0, 0.35, 9.0, 9.7, 10.1], "RPBE": [0.31, 0.72, 5.1, 6.4, 7.3], "bonds_at_the_saddle": "Si–I 3.06 Å", "log10_prefactor": 12.7}, {"step": "C2* + H* → CHC*", "times": "3", "rev-vdW-DF2": [-0.43, 0.86, 4.5, 6.0, 7.1], "r²SCAN+rVV10": [-0.31, 1.09, 2.0, 4.0, 5.4], "optB88-vdW": [-0.41, 0.9, 4.0, 5.7, 6.8], "RPBE": [-0.49, 0.81, 5.0, 6.4, 7.5], "bonds_at_the_saddle": "C–H 1.61 Å", "log10_prefactor": 13.6}, {"step": "CHC* + H* → C2H2*", "times": "3", "rev-vdW-DF2": [-1.01, 0.82, 4.9, 6.4, 7.4], "r²SCAN+rVV10": [-0.97, 0.94, 3.6, 5.3, 6.4], "optB88-vdW": [-1.03, 0.9, 4.0, 5.6, 6.7], "RPBE": [-1.07, 0.85, 4.6, 6.1, 7.1], "bonds_at_the_saddle": "C–H 1.60 Å", "log10_prefactor": 13.6}, {"step": "C2H2* + H* → CH2CH*", "times": "3", "rev-vdW-DF2": [-0.11, 0.61, 6.6, 7.7, 8.5], "r²SCAN+rVV10": [0.11, 0.74, 5.2, 6.6, 7.6], "optB88-vdW": [-0.18, 0.63, 6.4, 7.6, 8.4], "RPBE": [-0.22, 0.58, 6.9, 8.0, 8.8], "bonds_at_the_saddle": "C–H 1.45 Å", "log10_prefactor": 13.1}, {"step": "CH2CH* + H* → C2H4*", "times": "3", "rev-vdW-DF2": [-0.28, 0.79, 4.6, 6.1, 7.1], "r²SCAN+rVV10": [-0.17, 0.72, 5.4, 6.7, 7.6], "optB88-vdW": [-0.41, 0.9, 3.5, 5.1, 6.3], "RPBE": [-0.44, 0.85, 4.0, 5.5, 6.6], "bonds_at_the_saddle": "C–H 1.46 Å", "log10_prefactor": 13.0}, {"step": "C2H4* → C2H4(g)", "times": "3", "rev-vdW-DF2": [1.42, 1.42, 2.6, 5.1, 6.8], "r²SCAN+rVV10": [1.61, 1.61, 0.6, 3.5, 5.4], "optB88-vdW": [1.48, 1.48, 1.9, 4.5, 6.3], "RPBE": [0.85, 0.85, 8.7, 10.1, 11.1], "log10_prefactor": 17.6}, {"step": "CH* + N* → HCN*", "times": "2", "rev-vdW-DF2": [0.21, 1.21, 0.3, 2.5, 4.1], "r²SCAN+rVV10": [0.38, 1.49, -2.7, 0.0, 1.9], "optB88-vdW": [0.28, 1.2, 0.4, 2.6, 4.1], "RPBE": [0.14, 1.25, -0.2, 2.1, 3.7], "bonds_at_the_saddle": "C–N 2.18 Å", "log10_prefactor": 13.1}, {"step": "HCN* → HCN(g)", "times": "2", "values": "as above"}, {"step": "H* + I* → HI*", "times": "4", "rev-vdW-DF2": [1.24, 1.34, -0.2, 2.3, 4.0], "r²SCAN+rVV10": [1.54, 1.64, -3.3, -0.3, 1.8], "optB88-vdW": [1.17, 1.3, 0.3, 2.6, 4.3], "RPBE": [1.07, 1.21, 1.2, 3.4, 5.0], "bonds_at_the_saddle": "I–H 1.73 Å", "log10_prefactor": 14.1}, {"step": "HI* → HI(g)", "times": "4", "rev-vdW-DF2": [0.53, 0.53, 9.4, 10.3, 10.8], "r²SCAN+rVV10": [0.58, 0.58, 8.9, 9.9, 10.5], "optB88-vdW": [0.57, 0.57, 9.1, 9.9, 10.6], "RPBE": [0.09, 0.09, 13.0, 13.1, 13.1], "log10_prefactor": 14.9}]}]}, "competing_reactions": {"fastest_steps_of_each_reactant_and_ligand": {"Co(iPr-dad)2*": [{"step": "Co(iPr-dad)2* → Co(CH3CH(CH3)NCHCNCH(CH3)CH3)(iPr-dad)* + H*", "values": "as above"}, {"step": "Co(iPr-dad)2* → Co(iPr-dad)2(g)", "rev-vdW-DF2": [1.9, 1.9, 4.3, 7.7, 10.0], "r²SCAN+rVV10": [2.29, 2.29, 0.1, 4.2, 7.1], "optB88-vdW": [2.06, 2.06, 2.6, 6.3, 8.8], "RPBE": [-1.47, 0.0, 13.0, 13.1, 13.1], "log10_prefactor": 24.4}, {"step": "Co(iPr-dad)2* → Co(iPr-dad)* + iPr-dad*", "rev-vdW-DF2": [-3.81, 0.89, 5.5, 7.0, 8.2], "r²SCAN+rVV10": [-3.72, 0.59, 8.6, 9.6, 10.4], "optB88-vdW": [-3.46, 0.92, 5.1, 6.8, 7.9], "RPBE": [-3.68, 0.52, 9.4, 10.3, 10.9], "bonds_at_the_saddle": "Co–N 2.42 Å", "log10_prefactor": 14.8}], "SiH2I2*": [{"step": "SiH2I2* → SiHI2* + H*, with no saddle by assumption", "values": "as above"}, {"step": "SiH2I2* → SiHI2* + H*", "note": "Its lowest proposed path had no saddle. Any further barrier is the height of a pose on that path over the lowest one.", "rev-vdW-DF2": [-0.91, 0.21, 10.8, 11.3, 11.7], "r²SCAN+rVV10": [-1.12, 0.26, 10.3, 10.9, 11.3], "optB88-vdW": [-0.78, 0.17, 11.3, 11.7, 12.0], "RPBE": [-0.73, 0.06, 12.4, 12.6, 12.8], "log10_prefactor": 13.2}, {"step": "SiH2I2* → SiH2I* + I*", "rev-vdW-DF2": [-1.14, 0.26, 10.0, 10.5, 10.8], "r²SCAN+rVV10": [-1.37, 0.33, 9.3, 9.9, 10.3], "optB88-vdW": [-1.03, 0.29, 9.6, 10.2, 10.5], "RPBE": [-0.98, 0.34, 9.1, 9.7, 10.2], "bonds_at_the_saddle": "Si–I 2.64 Å", "log10_prefactor": 12.8}, {"step": "SiH2I2* → SiH2I2(g)", "rev-vdW-DF2": [0.98, 0.98, 7.3, 8.9, 10.0], "r²SCAN+rVV10": [1.06, 1.06, 6.4, 8.2, 9.4], "optB88-vdW": [1.03, 1.03, 6.7, 8.4, 9.6], "RPBE": [-0.03, 0.0, 13.0, 13.1, 13.1], "log10_prefactor": 17.5}], "iPr-dad*": [{"step": "iPr-dad* → CH3CH(CH3)NCHCNCH(CH3)CH3* + H*", "values": "as above"}, {"step": "iPr-dad* → iPr-dad(g)", "rev-vdW-DF2": [2.69, 2.69, -7.6, -2.7, 0.6], "r²SCAN+rVV10": [3.12, 3.12, -12.1, -6.5, -2.6], "optB88-vdW": [2.74, 2.74, -8.0, -3.1, 0.3], "RPBE": [0.35, 0.35, 13.0, 13.1, 13.1], "log10_prefactor": 21.0}]}, "the_precursor_alone": {"about": "One dose and purge of the precursor on the clean face at 400 °C, in rev-vdW-DF2's simulation.", "gases_given_off_less_taken_up_per_nm2": {"H2(g)": 9.2, "Co(iPr-dad)2(g)": -0.72, "HCN(g)": 0.61, "CH3CCH(g)": 0.029}, "left_on_each_nm2": {"Si*": 7.4, "Co*": 3.8, "CHC(C)N*": 2.2, "C2*": 1.1, "CHCHCH*": 0.55, "CHCC*": 0.09}, "one_of_its_routes": "Co(iPr-dad)2(g) → Co* + 4 CHC(C)N* + 14 H2(g) + 2 C2*", "steps": [{"step": "Co(iPr-dad)2(g) → Co(iPr-dad)2*", "values": "as above"}, {"step": "Co(iPr-dad)2* → Co(CH3CH(CH3)NCHCNCH(CH3)CH3)(iPr-dad)* + H*", "values": "as above"}, {"step": "Co(CH3CH(CH3)NCHCNCH(CH3)CH3)(iPr-dad)* → Co(iPr-dad)* + CH3CH(CH3)NCHCNCH(CH3)CH3*", "values": "as above"}, {"step": "Co(iPr-dad)* → Co* + iPr-dad*", "values": "as above"}, {"step": "iPr-dad* → CH3CH(CH3)NCHCNCH(CH3)CH3* + H*", "values": "as above"}, {"step": "CH3CH(CH3)NCHCNCH(CH3)CH3* → CH3CH(CH3)NCHCNC(CH3)CH3* + H*", "times": "2", "values": "as above"}, {"step": "CH3CH(CH3)NCHCNC(CH3)CH3* → CH3CH(CH2)NCHCNC(CH3)CH3* + H*", "times": "2", "values": "as above"}, {"step": "CH3CH(CH2)NCHCNC(CH3)CH3* → CH3CH(CH)NCHCNC(CH3)CH3* + H*", "times": "2", "values": "as above"}, {"step": "CH3CH(CH)NCHCNC(CH3)CH3* → CH3C(CH3)NCCHN* + CH3CHCH*", "times": "2", "values": "as above"}, {"step": "CH3C(CH3)NCCHN* → CH3C(CH2)NCCHN* + H*", "times": "2", "values": "as above"}, {"step": "CH3C(CH2)NCCHN* → CH3C(CH)NCCHN* + H*", "times": "2", "values": "as above"}, {"step": "CH3C(CH)NCCHN* → CH2C(CH)NCCHN* + H*", "times": "2", "values": "as above"}, {"step": "CH2C(CH)NCCHN* → CH2C(C)NCCHN* + H*", "times": "2", "values": "as above"}, {"step": "CH2C(C)NCCHN* → CHC(C)NCCHN* + H*", "times": "2", "values": "as above"}, {"step": "CHC(C)NCCHN* → CHC(C)N* + CCHN*", "times": "2", "values": "as above"}, {"step": "CH3CHCH* → CH3CCH* + H*", "times": "2", "values": "as above"}, {"step": "CH3CCH* → CH3CC* + H*", "times": "2", "rev-vdW-DF2": [0.93, 1.73, -3.1, -0.2, 1.9], "r²SCAN+rVV10": [0.89, 1.82, -4.1, -1.0, 1.2], "optB88-vdW": [0.94, 1.83, -4.2, -1.1, 1.1], "RPBE": [0.95, 1.79, -3.7, -0.7, 1.5], "bonds_at_the_saddle": "C–H 1.59 Å", "log10_prefactor": 15.1}, {"step": "CH3CC* → CH2CC* + H*", "times": "2", "rev-vdW-DF2": [0.35, 1.19, 1.0, 3.0, 4.4], "r²SCAN+rVV10": [0.24, 1.26, 0.3, 2.4, 3.9], "optB88-vdW": [0.32, 1.32, -0.4, 1.8, 3.3], "RPBE": [0.42, 1.41, -1.3, 1.1, 2.7], "bonds_at_the_saddle": "C–H 1.70 Å", "log10_prefactor": 13.4}, {"step": "CH2CC* → CHCC* + H*", "times": "2", "rev-vdW-DF2": [0.01, 0.68, 7.3, 8.4, 9.1], "r²SCAN+rVV10": [-0.14, 0.66, 7.5, 8.5, 9.2], "optB88-vdW": [0.11, 0.8, 6.1, 7.3, 8.2], "RPBE": [0.23, 0.86, 5.4, 6.8, 7.7], "bonds_at_the_saddle": "C–H 1.61 Å", "log10_prefactor": 14.4}, {"step": "CCHN* → CHC* + N*", "times": "2", "values": "as above"}, {"step": "CHCC* + N* → CHC(C)N*", "times": "2", "rev-vdW-DF2": [-0.85, 0.5, 7.3, 8.2, 8.9], "r²SCAN+rVV10": [-0.73, 0.63, 5.9, 7.0, 7.8], "optB88-vdW": [-0.8, 0.48, 7.5, 8.3, 9.0], "RPBE": [-0.81, 0.54, 6.8, 7.8, 8.5], "bonds_at_the_saddle": "C–N 2.15 Å", "log10_prefactor": 12.6}, {"step": "CHC* → C2* + H*", "times": "2", "values": "as above"}, {"step": "2 H* → H2*", "times": "14", "values": "as above"}, {"step": "H2* → H2(g)", "times": "14", "values": "as above"}]}, "by_thermodynamics": {"about": "Each reactant's most favourable overall reaction by itself or with the film, whatever its rate, among the calculated solids and this network's gases, by rev-vdW-DF2's free energy at 300 °C.", "Co(iPr-dad)2": {"reaction": "20 CoSi2(s) + Co(iPr-dad)2(g) → Si3N4(s) + 21 CoSi(s) + 16 SiC(s) + 16 H2(g)", "electronic energy, and free energy at 200, 300 and 400 °C with each gas at 1 bar, in eV": {"rev-vdW-DF2": [-11.23, -21.73, -23.21, -24.68], "r²SCAN+rVV10": [-10.96, -21.47, -22.94, -24.41], "optB88-vdW": [-12.04, -22.54, -24.02, -25.49], "RPBE": [-5.83, -16.33, -17.81, -19.28]}, "agreement": "The functionals agree on the sign at 300 °C, where they differ by up to 6.21 eV, or 28% of its mean size."}, "SiH2I2": {"reaction": "SiH2I2(g) → 1/2 Si(s) + 1/2 SiI4(g) + H2(g)", "electronic energy, and free energy at 200, 300 and 400 °C with each gas at 1 bar, in eV": {"rev-vdW-DF2": [-0.11, -0.29, -0.32, -0.35], "r²SCAN+rVV10": [-0.06, -0.24, -0.27, -0.3], "optB88-vdW": [-0.1, -0.27, -0.3, -0.34], "RPBE": [0.06, -0.11, -0.14, -0.17]}, "agreement": "The functionals agree on the sign at 300 °C, where they differ by up to 0.18 eV, or 70% of its mean size."}}, "decomposition_in_the_gas": {"method": "Single points in Gaussian bases in our DFT code, on PBE0-D3(BJ) structures, for the single steps that a search with the learned potential OrbMol-v2 found likeliest. Saddles have transition-state theory's rates, and bonds that break without one a ceiling, from rejoining at every collision. The rates are for 10 Pa of the vapour in 100 Pa of N2, and are forward ones alone, so less is lost where the products rejoin. Surfaces, chains and routes of several steps aren't counted, and can be far faster. Against 5 measured rates of silanes' and aluminium alkyls' eliminations at high pressure, the rates were off by a mean factor of 18.1 in ωB97M-V, 19.8 in PBE0-D3(BJ) and 86.0 in r²SCAN-D4. As free-energy barriers, in ωB97M-V, 8 differences between them of over 0.2 eV (0.68 on average) were 29% off, and 100% had the right sign. So ωB97M-V missed our pass mark (tenfold, with differences under 50% off and 85% right in sign). No transition metal's rate was checked, nor the slowing at low pressure. These rates aren't in the simulation.", "Co(iPr-dad)2": {"fastest_at_400_°C": "Co(iPr-dad)2 → Co(CH3CH(CH3)NCHCHNCHCH3)(iPr-dad) + CH3", "doubts": ["The total lacks Co(iPr-dad)2 → Co(CH3CH(CH3)NCHCHNH)(iPr-dad) + CH3CHCH2, which has no rate but may be faster."], "log10 of a ceiling on the calculated channels' forward rate per second at 200, 300 and 400 °C": {"ωB97M-V": [-4.6, -0.4, 2.6], "PBE0-D3(BJ)": [-3.8, 0.3, 3.2], "r²SCAN-D4": [-2.3, 1.6, 4.3], "ωB97M(2)": [-4.8, -0.5, 2.5]}}, "SiH2I2": {"fastest_at_400_°C": "SiH2I2 → SiHI + HI", "log10 of the calculated channels' forward rate per second at 200, 300 and 400 °C": {"ωB97M-V": [-13.2, -8.7, -5.7], "PBE0-D3(BJ)": [-14.2, -9.5, -6.2], "r²SCAN-D4": [-14.1, -9.3, -6.1], "ωB97M(2)": [-13.8, -9.3, -6.1], "CCSD(T)": [-13.5, -9.0, -5.8]}}}}, "simulated_growth": {"about": "Simulated every 25 °C. Growth is the metal's atoms a nm² in the last cycle, and counts from 0.15. It's unlimited, as in chemical vapour deposition, if it's over 30 or if a dose of the precursor by itself still deposits over a quarter as much after 200 to 1,900 s of it, on the shared steps, which lack any traps or routes that this cycle's add. That deposit may then still be changing, by tenfold or more. What one reactant deposits otherwise is named at about that share, and etching is a net loss of the metal. Such rates assume an endless supply of gas. Self-limited growth needn't be saturated, since the cycle may clear the residues that stop a reactant by itself. A window is where growth is self-limited, the metal's share of the deposit is within 9 at.% of the film's, the precursor doesn't go on depositing with its residues, and no foreign solid is named. One is named only if it's favoured at the end of every dose (in unlimited growth, of the precursor's), among the elements and the incomplete set of compounds, nearly all binary, that were calculated. The face also has to hold over one atom a nm² of each of its foreign elements, even if only in whole ligands, so a solid may be favoured within a window too. Of several, the one that gains most for each of its atoms is named, though another may be more stable. All four functionals put every checked deposition from a halide, a carbonyl or RuO4 too far uphill, by about half of its enthalpy's mean size, so a lack of growth, or etching, may be false even where they agree.", "doubt": "The precursor's carbon has no sink in the model's main runs, so any that stays shuts the face, and limits the growth by assumption. A lack of deposition by the precursor alone, or a window's upper end, is therefore no sign that it's stable. In the other limit, if its carbon can also become graphite with no barrier, which may be too easy, the precursor alone first goes on depositing at 500 °C in rev-vdW-DF2. Only bare C atoms and chains become graphite, so any other fragments can jam the face, and delay that by over 100 K. ", "rev-vdW-DF2": {"outcomes": {"50 to 75 °C": "no growth of CoSi2, with solid Si3N4 favoured", "100 to 650 °C": "no growth of CoSi2, with solid C favoured"}, "°C": [100, 150, 200, 250, 300, 350, 400], "Co in a cycle": [0.0058, 0, 0, 0, 0, 0, 0], "Si in a cycle": [0.012, 0, 0, 0, 0, 0, 0], "Co from the precursor alone, with no sink for its carbon": [0, 0, 0, 0, 0, 0, 0], "Co from the precursor alone, if its residues can form solids, and its carbon graphite, with no barrier": [0, 0, 0, 0, 0, 0, 0], "still_changing_in_the_last_cycle": "100 °C", "C left in broken ligands by its first dose": [16, 15, 14, 12, 12, 10, 11], "at_400_°C_where_the_cycles_give_no_growth": {"left_on_each_nm2": {"Si*": 15, "CHCC*": 2.4, "CHC(C)N*": 1.7, "CHCHCH*": 0.43}, "most_limiting_step": "The face is still slowly filling with C, of which the doses remove less than they bring."}}, "r²SCAN+rVV10": {"outcomes": {"50 to 375 °C": "no growth of CoSi2, with solid Si3N4 favoured", "400 to 425 °C": "no growth of CoSi2, with solid C favoured", "450 °C": "no growth of CoSi2, with solid SiC favoured", "475 to 600 °C": "no growth of CoSi2, with solid C favoured", "625 to 650 °C": "no growth of CoSi2, with solid SiC favoured"}, "°C": [100, 150, 200, 250, 300, 350, 400], "Co in a cycle": [0, 0, 0, 0, 0, 0, 0], "Si in a cycle": [0.01, 0, 0, 0, 0, 0, 0], "Co from the precursor alone, with no sink for its carbon": [0, 0, 0, 0, 0, 0, 0], "Co from the precursor alone, if its residues can form solids, and its carbon graphite, with no barrier": [0, 0, 0, 0, 0, 0, 0], "still_changing_in_the_last_cycle": "125 °C", "C left in broken ligands by its first dose": [15, 15, 15, 13, 12, 12, 11], "at_400_°C_where_the_cycles_give_no_growth": {"left_on_each_nm2": {"Si*": 15, "CHC(C)N*": 2.5, "C2*": 0.93, "CHCC*": 0.51}, "most_limiting_step": "The face is still slowly filling with C, of which the doses remove less than they bring."}}, "optB88-vdW": {"outcomes": {"50 to 100 °C": "no growth of CoSi2, with solid Si3N4 favoured", "125 to 225 °C": "no growth of CoSi2, with solid C favoured", "250 to 275 °C": "no growth of CoSi2, with solid Si3N4 favoured", "300 to 650 °C": "no growth of CoSi2, with solid C favoured"}, "°C": [100, 150, 200, 250, 300, 350, 400], "Co in a cycle": [0, 0, 0, 0, 0, 0, 0], "Si in a cycle": [0, 0, 0, 0, 0, 0, 0], "Co from the precursor alone, with no sink for its carbon": [0, 0, 0, 0, 0, 0, 0], "Co from the precursor alone, if its residues can form solids, and its carbon graphite, with no barrier": [0, 0, 0, 0, 0, 0, 0.007], "C left in broken ligands by its first dose": [15, 15, 15, 12, 11, 9.9, 11], "at_400_°C_where_the_cycles_give_no_growth": {"left_on_each_nm2": {"Si*": 15, "CHC(C)N*": 2.1, "CHCC*": 2.0, "CHCHCH*": 0.48}, "most_limiting_step": "The face is still slowly filling with C, of which the doses remove less than they bring."}}, "RPBE": {"outcomes": {"50 to 650 °C": "no growth of CoSi2"}, "°C": [100, 150, 200, 250, 300, 350, 400], "Co in a cycle": [0, 0, 0, 0, 0, 0.0067, 0.0053], "Si in a cycle": [0, 0, 0, 0, 0.0065, 0.013, 0.011], "Co from the precursor alone, with no sink for its carbon": [0, 0, 0, 0, 0, 0, "etches all within reach"], "Co from the precursor alone, if its residues can form solids, and its carbon graphite, with no barrier": [0, 0, 0, 0, 0, 0, 0], "still_changing_in_the_last_cycle": "350 to 425 °C", "C left in broken ligands by its first dose": [0, 0, 0, 0, 0, 0, 0], "at_400_°C_where_the_cycles_give_no_growth": {"left_on_each_nm2": {"Si*": 15, "Co*": 1.8}, "most_limiting_step": "None was confirmed. Making SiH2I2* → SiHI2* + H* ten times faster both ways raises the growth a few cycles later from 0.0045 to 0.014, the most of 11 tried that pile up no residue, but that gain fades. Over the last 20 of 200 more cycles the mean growth is 0.0011 with that haste, and 0.00083 without. No other step was followed so long."}}, "rev-vdW-DF2, if every adsorbate crowds every other": {"50 to 75 °C": "no growth of CoSi2", "100 °C": "no growth of CoSi2, with solid Si3N4 favoured", "125 to 225 °C": "no growth of CoSi2, with solid C favoured", "250 to 650 °C": "no growth of CoSi2"}, "rev-vdW-DF2, if a metal atom can join or leave the film with one halogen, as at a kink": {"50 to 75 °C": "no growth of CoSi2, with solid Si3N4 favoured", "100 to 650 °C": "no growth of CoSi2, with solid C favoured"}}, "one_simulated_cycle": {"about": "Cycle 100 of rev-vdW-DF2's simulation at 400 °C, on each nm². Only the largest amounts are given.", "doses": [{"dose": "Co(iPr-dad)2", "gases_given_off_less_taken_up": {"H2(g)": 0.0092}, "left_after_its_purge": {"Si*": 15, "CHCC*": 2.4, "CHC(C)N*": 1.7, "CHCHCH*": 0.43, "C2*": 0.23}, "change_in_solids": {}}, {"dose": "SiH2I2", "gases_given_off_less_taken_up": {"SiH2I2(g)": -0.34, "SiI2(g)": 0.34, "H2(g)": 0.34, "HCN(g)": 0.006}, "left_after_its_purge": {"Si*": 15, "CHCC*": 2.4, "CHC(C)N*": 1.7, "CHCHCH*": 0.43, "C2*": 0.23}, "change_in_solids": {}}]}, "simulated_window_up_to_400_°C": {"rev-vdW-DF2": "none", "r²SCAN+rVV10": "none", "optB88-vdW": "none", "RPBE": "none", "agreement": "No functional has one.", "rev-vdW-DF2, if every adsorbate crowds every other": "none", "rev-vdW-DF2, if a metal atom can join or leave the film with one halogen, as at a kink": "none"}}